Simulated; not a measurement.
{"formula": "LaYCuAg", "space_group": "F-43m", "property": "orbital make-up of the electronic states", "method": {"name": "r²SCAN, with Löwdin's projections of the states", "program": "our DFT code", "known_error": "In our tests on 61 crystals, our DFT code and VASP agreed within 0.05 eV on a centre and 1 point on a share nine times in ten, but another choice of orbitals often changes a share by 10 to 60% of itself, and typically moves a centre by 0.1 eV, or by 0.3 for an early metal's d and 0.7 for a metal's p."}, "notes": ["Our DFT code projects the states on free atoms' orbitals, made orthogonal by Löwdin's method, and our own script averages over energy, so counts and shares are approximate.", "A shell's centre is the mean energy of the middle 80% of its filled states, over all its element's atoms, and its marks are the means around their 10% and 90% points. Its count includes its share of the bonds, so a formally empty shell has one too.", "Energies are from the Fermi level, and states are counted down to −12 eV, or −17 for La 5d and Y 4d. A shell may have gaps between its marks, so its centre is a mean and needn't be a level. Weight in a distant band can pull a mark far out, and the centre too.", "Densities of states are of both spins, and are converged to about 5%, except beside narrow peaks and in dips. Those at the Fermi level are averaged over about 0.1 eV, so beside a steep edge they take in its tail.", "The rest of the states lies in shells that aren't named, such as most elements' outer s, or in no orbital, as between the atoms. Most metals' empty p shells aren't projected on, so their neighbours' counts and shares take in part of that weight.", "The d shells of La and Y are wide enough to take in part of the neighbours' states, so their weight in the filled states and at the Fermi level can be too high.", "The f shell of La is empty in the free atom, so its count is mixed in from other states, and its weight in the filled states and at the Fermi level depends much on the projection."], "values": {"filled_shells": {"La 5d": {"electrons_per_atom": 2.5, "centre_eV": -1.86, "lower_mark_eV": -4.6, "upper_mark_eV": -0.3}, "La 4f": {"electrons_per_atom": 0.2, "centre_eV": -1.51, "lower_mark_eV": -4.8, "upper_mark_eV": -0.1}, "Y 4d": {"electrons_per_atom": 2.0, "centre_eV": -1.76, "lower_mark_eV": -4.4, "upper_mark_eV": -0.2}, "Cu 3d": {"electrons_per_atom": 9.7, "centre_eV": -2.93, "lower_mark_eV": -3.2, "upper_mark_eV": -2.6}, "Ag 4d": {"electrons_per_atom": 9.7, "centre_eV": -5.3, "lower_mark_eV": -5.4, "upper_mark_eV": -5.0}}, "states_at_the_fermi_level_per_eV_per_atom": 0.65, "mean_states_per_eV_per_atom_in_ranges_from_the_fermi_level": {"−1.5 to 0 eV": 0.61, "−0.3 to 0 eV": 0.69, "0 to 0.3 eV": 0.71, "0 to 1.5 eV": 1.02}, "shares_at_the_fermi_level_percent": {"La 5d": 33, "Y 4d": 32, "La 4f": 4, "Cu 3d": 4, "Ag 4d": 2, "the rest": 24}, "states_at_the_fermi_level_per_eV_per_atom_of_its_element": {"La 5d": 0.87, "La 4f": 0.11, "Y 4d": 0.84, "Cu 3d": 0.096, "Ag 4d": 0.064}}, "structure": {"cell": {"a": 7.307}, "sites": [["La", "4a", 0, 0, 0], ["Y", "4b", 0.5, 0.5, 0.5], ["Cu", "4c", 0.25, 0.25, 0.25], ["Ag", "4d", 0.75, 0.75, 0.75]], "relaxed_in": "r²SCAN", "starting_structure": "a calculated one from the Alexandria database"}, "ground_state": {"method": "r²SCAN", "program": "our DFT code", "energy_above_hull_meV_per_atom": 67, "magnetic_order": "none"}, "notes_on_the_results": {"notes": ["Within 1.5 eV of the Fermi level the density of states, per eV and atom and averaged over about 0.1 eV, is highest (1.89) at +1.45 eV. Within 1.5 eV of the Fermi level it is lowest (0.24) at +1.00 eV."]}, "run_times": {"this_property": ["Our DFT code, r²SCAN single point with density of states (4 atoms, 9×9×9 k-mesh, 16×16×16 k-mesh for the density of states): 43 s on 4 vCPUs (Intel Xeon)."]}}